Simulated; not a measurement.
{"formula": "Cd2(AsO4)F", "space_group": "C2/c", "property": "band gap under pressure", "method": {"name": "r²SCAN, from cells of slightly less and more volume with the shape and atoms relaxed, at 0 K", "program": "dft", "known_error": "In our tests of r²SCAN on nine mostly stiff crystals without moments, the gap's dE/d ln V was on average 1.0 eV from the measured one and its dE/dP 7 meV per GPa, though a soft crystal's error per GPa can be many times that."}, "notes": ["The remaining notes are on the crystal's structure and ground state.", "The gap in r²SCAN is typically 20 to 30% too narrow, by our tests."], "values": {"gap_slope_with_pressure_meV_per_GPa": 38.2, "gap_slope_with_log_volume_eV": -3.56, "least_direct_gap_slope_with_log_volume_eV": -3.34, "hydrostatic_bulk_modulus_GPa": 93.1}, "structure": {"cell": {"a": 14.292, "b": 6.872, "c": 10.762, "beta": 120.62}, "sites": [["Cd", "8f", 0.0513, 0.2413, 0.4893], ["Cd", "8f", 0.153, 0.395, 0.8478], ["As", "8f", 0.1771, 0.0929, 0.3073], ["O", "8f", 0.0824, 0.0332, 0.1365], ["O", "8f", 0.1305, 0.2872, 0.3565], ["O", "8f", 0.1937, 0.0879, 0.9228], ["O", "8f", 0.2049, 0.3508, 0.6846], ["F", "8f", 0.0114, 0.4156, 0.8894]], "relaxed_in": "r²SCAN", "starting_structure": "a measured one from the Crystallography Open Database"}, "ground_state": {"method": "r²SCAN", "program": "dft", "energy_above_hull_meV_per_atom": 0, "band_gap_eV": 2.52, "magnetic_order": "none"}, "notes_on_the_results": {"notes": ["With 2% less and more volume (steps of 0.02 in ln V), and the shape and atoms relaxed, the pressure changes by +1.89 and −1.83 GPa, which is a bulk modulus of 93.1 GPa. Each 1% of volume changes a by 0.33%, b by 0.28% and c by 0.39%, and the angles too.", "The r²SCAN gap changes by +71 meV when squeezed and by −71 meV when stretched, so dE/d ln V is −3.56 eV and dE/dP is 38.2 meV per GPa.", "The least direct gap changes by +64 meV when squeezed and by −69 meV when stretched, so its dE/d ln V is −3.34 eV and its dE/dP is 35.8 meV per GPa."]}, "run_times": {"this_property": ["r²SCAN relaxation in a fixed cell, 9 runs (32 atoms, 100 k-points): from 15 s (3 steps) to 1.8 min (5 steps) on 16 vCPUs, summing to 9.4 min.", "r²SCAN single point with band energies, 3 runs (32 atoms, 30 k-points, bands at 29 k-points): 17 to 20 s each on 16 vCPUs (Intel Xeon), summing to 55 s.", "Together these used 2.8 vCPU-hours."]}}